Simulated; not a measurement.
{"series": "Capture at the (+1/0) level of C_As in zinc-blende GaAs, alone and with a neighbouring defect", "what_changes": "the neighbour", "about": "These values are gathered from the members' own records, and the series may have further members that aren't given here. A pair of members is compared in the methods that have both. The methods disagree on it if two put it in opposite orders, each by more than any stated margin, and it's otherwise too close to tell if one is within that margin. Signs are counted likewise. A percentage is null where the mean size is within the margin. Agreement between methods doesn't show that they're right.", "quantities": [{"quantity": "the level above the valence band, in eV", "methods_and_checks": ["DFT, in supercells of 120 to 224 sites, with the screened hybrid HSE06, r²SCAN with 1/ε∞ of exact exchange (DD-r²SCAN), the middle-range hybrid HISS and plain r²SCAN. Each has its own band edges and its own curves, along the line between the two charges' minima. A small v is a vacancy. HSE06's levels passed their lab check, missing 55 measured ones, mostly in Si, Ge and GaN, by 0.13 eV on average (10% of the gap), while HISS's and r²SCAN's failed it. HSE06's differences within a host missed by 0.14 eV, nearly their own mean size, its only three in oxides were about 0.4 eV too shallow, and no gate oxide or silicon nitride was checked."], "members": [{"member": "C_As–v_As", "note": "+1 is never the stable charge. Its own record has further notes. It's outside the gap in r²SCAN.", "HSE06": 0.07, "DD-r²SCAN": 0.12, "HISS": 0.38, "r²SCAN": -0.12}, {"member": "C_As–Ga_As", "note": "Its own record has further notes.", "DD-r²SCAN": 0.15, "HISS": 0.31}, {"member": "As_Ga–C_As", "HSE06": 0.74, "DD-r²SCAN": 0.65, "HISS": 0.93, "r²SCAN": 0.44}]}, {"quantity": "the mean of the two charges' relaxation energies, in eV", "methods_and_checks": ["DFT, in supercells of 120 to 224 sites, with the screened hybrid HSE06, r²SCAN with 1/ε∞ of exact exchange (DD-r²SCAN), the middle-range hybrid HISS and plain r²SCAN. Each has its own band edges and its own curves, along the line between the two charges' minima. A small v is a vacancy. These missed their lab check: 20 in HSE06, mostly in GaN, were too large by 0.17 eV on average (53% of their mean), as an offset and not a factor, though changes within a host were good to 28%."], "members": [{"member": "C_As–v_As", "note": "+1 is never the stable charge. Its own record has further notes. HSE06's, DD-r²SCAN's, HISS's and r²SCAN's rest on an extended curve."}, {"member": "C_As–Ga_As", "note": "Its own record has further notes."}, {"member": "As_Ga–C_As"}]}, {"quantity": "the classical barrier to capturing an electron, in eV, where the level is in the gap and the curves give one under 2.5", "methods_and_checks": ["DFT, in supercells of 120 to 224 sites, with the screened hybrid HSE06, r²SCAN with 1/ε∞ of exact exchange (DD-r²SCAN), the middle-range hybrid HISS and plain r²SCAN. Each has its own band edges and its own curves, along the line between the two charges' minima. A small v is a vacancy. These missed their lab check: half of 16 in HSE06 were 0.12 to 2.3 eV where the measured activation energy is under 0.09, so a high one doesn't show that the real capture is slow."], "members": [{"member": "C_As–v_As", "note": "+1 is never the stable charge. Its own record has further notes. HSE06's is not found, as the level stops moving."}, {"member": "C_As–Ga_As", "note": "Its own record has further notes. HSE06's is not found, as the level stops moving. DD-r²SCAN's rests on an extended curve."}, {"member": "As_Ga–C_As", "note": "HSE06's, DD-r²SCAN's, HISS's and r²SCAN's rest on an extended curve."}]}, {"quantity": "the classical barrier to capturing a hole, in eV, where the level is in the gap and the curves give one under 2.5", "methods_and_checks": ["DFT, in supercells of 120 to 224 sites, with the screened hybrid HSE06, r²SCAN with 1/ε∞ of exact exchange (DD-r²SCAN), the middle-range hybrid HISS and plain r²SCAN. Each has its own band edges and its own curves, along the line between the two charges' minima. A small v is a vacancy. These missed their lab check: half of 16 in HSE06 were 0.12 to 2.3 eV where the measured activation energy is under 0.09, so a high one doesn't show that the real capture is slow."], "members": [{"member": "C_As–v_As", "note": "+1 is never the stable charge. Its own record has further notes. DD-r²SCAN's rests on an extended curve.", "HISS": 0.09}, {"member": "C_As–Ga_As", "note": "Its own record has further notes. HSE06's, DD-r²SCAN's and HISS's rest on an extended curve.", "HSE06": 0.0, "DD-r²SCAN": 0.01, "HISS": 0.0}, {"member": "As_Ga–C_As"}]}]}